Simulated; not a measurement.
{"formula": "MgMoTeO6", "space_group": "P2_12_12", "property": "point defect", "of": {"defect": "Mg on Te's site"}, "method": {"name": "r²SCAN+rVV10 supercell at one k-point, searched from several starting structures in PBEsol, corrected for its size, and set against HSE06's band edges", "program": "VASP 6.6.1, with our DFT code for the band edges and the permittivity, and pydefect 0.10.1 for the correction", "known_error": "This sort of defect wasn't checked systematically, but donors' levels deeper than 0.1 eV were 0.4 eV from measured ones on average, and anion vacancies' 0.6 eV, and localised holes were up to 0.8 eV too deep; formation energies were 0.5 eV off for Schottky and Frenkel pairs, nearly all in halides, and a like calculation of neutral oxygen vacancies was 0.8 eV off."}, "notes": ["Charges from 0 to −2 were calculated, in a supercell of 72 atoms whose images lie 10.3 Å apart. There, at one mean-value k-point, away from Γ, VASP relaxed eight defect structures with PBEsol, and then, with r²SCAN+rVV10, the best at each charge that the defect held. A relaxation stops, often at its first step in the second functional, once it is predicted to gain under 4 meV more in the first or 8 meV in the second, and that gain is counted. One that runs out of steps may have up to 50 meV left. The size correction (after Kumagai and Oba) uses a static permittivity of 6 to 21 by axis.", "This Mg has no valence electron left to give once the defect's charge is −2, so at 0 the further holes are on the host's atoms. Only the nearest neighbours are listed, so longer bonds may be left out. In such a compound of Mo, HSE06's gap may be too wide as well as too narrow, and the levels' depths err with it. The edges' error also passes into the formation energies of charged states, and of those with a shallow or localised carrier.", "The remaining notes are on the crystal's structure and ground state.", "In a wide-gap oxide of Ti, V, Nb, Ta, Mo or W, the gap in r²SCAN+rVV10 is typically 0 to 15% below the measured edge of absorption, by our tests."], "caution": "Some of these results are doubtful; see the notes after them.", "values": {"host_band_gap_eV": 4.19, "stable_charges": [0, -1, -2], "further_charges_may_be_stable": true, "transition_levels": [{"charges": "0/-1", "above_valence_band_eV": null, "below_conduction_band_eV": null}, {"charges": "-1/-2", "above_valence_band_eV": 2.01, "below_conduction_band_eV": 2.18, "kind": "hole localised at the defect"}], "formation_energy_with_fermi_level_at_valence_band_top_eV": {"0": 4.19, "-1": 5.37, "-2": 7.38}, "formation_energy_with_fermi_level_in_mid_gap_eV": 3.19, "growth_for_these_energies": {"favours_the_defect": "most", "chemical_potentials_from_elements_at_0_K_eV": {"Mg": -5.58, "Te": -1.16}, "in_equilibrium_with": ["the phases into which the crystal would decompose, in its place", "O₂ gas at 1000 K and 1 bar", "solid MgTe₆O₁₃", "solid TeO₂ from the Materials Project"]}, "opposite_growth": {"chemical_potentials_from_elements_at_0_K_eV": {"Mg": -5.08, "Te": 0.0}, "in_equilibrium_with": ["the phases into which the crystal would decompose, in its place", "elemental Te", "solid MoTe₂O₇ from the Materials Project", "solid TeO₂ from the Materials Project", "solid MgMoO₄ (structure by analogy)"], "adds_to_formation_energy_eV": 0.66}, "unpaired_electrons": {"0": 0, "-1": 1, "-2": 0}, "capture_of_a_carrier": {"charge_before": -1, "captures": "electron", "zero_phonon_line_eV": 2.18, "relaxation_energy_eV": 1.39, "mean_phonon_energy_meV": 52, "huang_rhys_factor": 26.5, "classical_barrier_to_nonradiative_capture_eV": 0.11, "emission_peak_if_radiative_eV": 0.79, "emission_width_at_300_K_eV": 0.72}}, "structure": {"cell": {"a": 5.02, "b": 5.255, "c": 8.816}, "sites": [["Mg", "2a", 0, 0, 0.0317], ["Mo", "2b", 0, 0.5, 0.6889], ["Te", "2b", 0, 0.5, 0.2465], ["O", "4c", 0.1492, 0.2831, 0.5721], ["O", "4c", 0.2233, 0.671, 0.1065], ["O", "4c", 0.2346, 0.1733, 0.2068]], "relaxed_in": "r²SCAN+rVV10", "starting_structure": "a measured one from the Crystallography Open Database"}, "ground_state": {"method": "r²SCAN+rVV10", "program": "our DFT code", "energy_above_hull_meV_per_atom": 11, "magnetic_order": "none"}, "notes_on_the_results": {"notes": ["Aligned by the mean electrostatic potential, HSE06's valence-band top lies 0.55 eV below r²SCAN+rVV10's, and its conduction-band bottom 0.33 eV above r²SCAN+rVV10's, whose gap is 3.31 eV with the supercell's settings. These values leave out spin–orbit coupling, which narrows the ground state's gap by 0.03 eV. Unless it is said below, a deep level stays put while those edges move, so its depth changes by that edge's shift.", "The level (0/−1) isn't settled, since if the localised hole comes out too deep, it comes out too near the valence band. The crossing (0/−2) doesn't depend on that, and lies 1.59 eV above the valence-band top. At the level (−1/−2) the hole is localised on a single O (one with 3 Mg and 1 Mo neighbours). Its energy is taken from the orbital that it empties, in the distorted cell with that orbital filled, since r²SCAN would spread it out, and moves with the valence-band top from r²SCAN to HSE06.", "At a charge of −2, it has 4 O at 2.01 to 2.05 Å, where Te had 4 O at 1.89 to 2.11 Å. At a charge of 0, it has 4 O at 2.02 to 2.10 Å, where Te had 4 O at 1.89 to 2.11 Å, and 3 O atoms have moved 0.7 to 0.9 Å off their sites. At a charge of −1 the defect has the localised hole. 73% of its orbital is on one O, with 11% on another O nearby. The first O's 3 bonds to Mg, of 1.98 to 2.06 Å, lengthen by between 0.03 and 0.12 Å, and its bond to Mo, of 2.18 Å, lengthens by 0.26 Å. The O moves 0.19 Å relative to those neighbours. Farther out, one O at 2.70 Å moves most, by 0.49 Å.", "These energies put the crystal 11 meV per atom above its competing phases of other formulas, which is within the functional's error, so it is taken as level with them, which narrows the chemical potentials' range or fixes them.", "At a charge of −1 the defect can capture an electron from the conduction-band bottom, which frees 2.18 eV. The atoms then move, by 3.6 amu^½ Å in mass-weighted distance, and give 1.39 eV to phonons, so the emission peaks at 0.79 eV. Of that relaxation, 0.36 eV is the correction for the cell's size, mostly for the ions' polarisation beyond it. The motion and its forces are only those within the cell. By the forces that set off that motion, the phonons' mean energy is 52 meV, and so the Huang–Rhys factor is 27. That makes the band 0.63 eV wide at half its height in the cold, and 0.72 eV at 300 K. The two states' parabolas cross 0.11 eV up, which is the classical barrier to capture without light. Any error in HSE06's gap passes into these energies. Stiff modes rule the phonons' mean energy, so the Huang–Rhys factor is a lower bound. The electron is taken from its band's edge, though by this method it first traps itself in this crystal, by 0.62 eV, which would lower the zero-phonon line by as much. In our tests in GaN, this method's emission peaks were 0.15 to 0.9 eV too low.", "No run was made at a positive charge, since the search stops where PBEsol shows no level of the defect's own for more holes, so such a state isn't ruled out.", "By this method a hole also traps itself in the perfect crystal, by 0.55 eV, so no more than the rest of its depth binds it to the defect.", "These numbers aren't settled, and are only for information. Counted from the valence-band top, the runs put the level (0/−1) at 1.18 eV.", "O₂ is taken as no richer than at 1000 K and 1 bar, and all else is at 0 K. With the Fermi level less than 0.50 eV below the conduction-band bottom its energy is below zero, so it would form until it had pushed the Fermi level back."]}, "run_times": {"this_property": ["Our DFT code, r²SCAN single point, 2 runs (18 atoms): 19 s (48 k-points) and 27 s (150 k-points) on 4 vCPUs (AMD EPYC).", "Our DFT code, r²SCAN single point with band energies (18 atoms, 48 k-points, bands at 72 k-points): 12 s on 16 vCPUs (AMD EPYC).", "Our DFT code, r²SCAN single point with band energies, 3 runs (18 atoms): from 19 s (48 k-points, bands at 27 k-points) to 22 s (72 k-points, bands at 4 k-points) on 4 vCPUs (AMD EPYC), summing to 63 s.", "Our DFT code, HSE06 single point with band energies (18 atoms, 24 k-points, bands at 6 k-points): 81 s on 16 vCPUs (AMD EPYC).", "Our DFT code, r²SCAN DFPT Γ-point phonons, permittivity and Born charges with their ground state (18 atoms, 48 k-points, further k-points of its own for the field's response): 58 s on 16 vCPUs (AMD EPYC).", "pydefect, finite-size charge corrections, 14 runs: 2 to 4 s each on 4 vCPUs, summing to 35 s.", "Its runs, timed or not, include those on the perfect crystal, and any on an element, but not those behind its hull of competing phases."]}}